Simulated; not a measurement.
{"material": "amorphous Zr₆₉Mg₃₁ oxide", "nominal_atomic_percent": {"Mg": 11.52, "O": 62.83, "Zr": 25.65}, "how_its_cells_were_made": "The learned potential PET-MAD-S 1.6 cooled 6 melts of about 101 atoms (starting temperature 3500 to 3900 K) at 76 to 250 K/ps, with its pressure corrected to DFT's, to 45% of their starting temperature, and then to 300 K in a few ps. VASP, in r²SCAN+rVV10 without spin, then relaxed each glass's atoms and volume at 0 K. Springs kept the hot anions from pairing. So fast a quench leaves more disorder than a real glass has, and the composition may really crystallise or unmix.", "cell": "Number 1 of 6. One cell's values scatter about the glass's.", "atoms_in_the_cell": {"Mg": 12, "O": 64, "Zr": 26}, "structure": {"method": "A learned potential's quench, last relaxed in r²SCAN+rVV10 by our DFT code.", "cubic_cell_side_angstrom": 10.696, "positions_angstrom": {"Mg": [[6.55, 6.84, 6.72], [5.14, 0.6, 2.9], [5.57, 9.16, 8.84], [7.85, 2.38, 7.92], [8.55, 2.22, 2.1], [4.44, 9.16, 5.86], [0.62, 3.12, 2.11], [9.57, 6.05, 2.48], [5.04, 6.74, 9.94], [3.44, 3.38, 2.07], [1.57, 0.1, 7.01], [2.28, 3.59, 9.71]], "O": [[9.06, 1.28, 8.89], [4.71, 7.21, 6.15], [7.65, 9.6, 9.16], [5.46, 7.27, 3.25], [8.49, 8.73, 0.76], [2.29, 2.1, 3.24], [5.88, 8.5, 0.06], [5.93, 2.18, 7.22], [0.27, 7.63, 1.99], [8.09, 4.37, 1.96], [1.31, 3.66, 5.65], [1.3, 7.68, 7.93], [5.21, 4.02, 1.39], [9.77, 2.97, 0.58], [10.04, 2.16, 3.4], [9.32, 5.29, 4.45], [6.44, 7.35, 8.52], [3.14, 9.44, 0.58], [6.21, 9.78, 2.16], [10.52, 5.71, 6.69], [7.62, 2.01, 4.38], [2.52, 9.44, 5.8], [0.86, 10.24, 3.21], [6.86, 1.56, 1.33], [3.07, 1.56, 6.62], [5.28, 10.29, 7.2], [5.89, 9.86, 4.7], [9.13, 0.45, 0.96], [8.1, 0.51, 6.47], [4.04, 6.64, 0.95], [3.73, 8.05, 8.82], [0.25, 7.45, 4.58], [2.24, 4.37, 0.82], [6.87, 5.89, 0.05], [2.87, 7.29, 3.13], [6.93, 4.9, 6.7], [10.08, 9.48, 6.18], [1.45, 1.87, 0.75], [1.38, 7.01, 10.35], [0.79, 10.1, 0.53], [9.28, 7.68, 8.23], [7.76, 7.74, 5.51], [6.12, 4.91, 4.07], [4.18, 4.35, 6.12], [4.13, 2.85, 9.24], [0.17, 1.32, 6.33], [1.69, 4.97, 8.35], [2.41, 6.39, 5.55], [6.92, 3.4, 9.46], [5.62, 0.54, 9.83], [0.28, 10.18, 8.8], [4.32, 5.47, 8.69], [3.14, 4.54, 3.68], [7.9, 7.02, 2.64], [2.77, 10.56, 8.67], [9.66, 4.33, 8.77], [8.83, 9.89, 3.59], [0.99, 2.35, 8.84], [9.44, 6.17, 10.53], [8.96, 3.1, 6.4], [4.88, 1.81, 4.43], [0.6, 5.08, 2.71], [4.1, 1.5, 1.41], [3.57, 9.89, 3.1]], "Zr": [[0.82, 5.36, 4.74], [3.13, 2.75, 4.98], [1.81, 8.71, 4.15], [4.49, 8.49, 1.73], [7.86, 4.09, 4.96], [7.24, 8.59, 3.68], [2.31, 0.37, 1.8], [4.26, 5.98, 4.51], [5.49, 2.44, 0.17], [10.64, 1.17, 10.25], [10.07, 9.4, 1.88], [7.2, 10.39, 0.41], [1.94, 8.95, 9.6], [1.97, 6.26, 1.44], [8.52, 4.33, 10.48], [9.55, 0.94, 4.87], [6.42, 5.57, 2.08], [6.28, 0.9, 5.63], [7.89, 7.54, 9.92], [2.98, 6.56, 7.55], [9.17, 10.15, 7.92], [9.67, 7.51, 6.11], [5.36, 4.12, 7.73], [0.08, 6.18, 8.85], [4.23, 1.05, 8.21], [0.13, 3.29, 7.29]]}}, "density": {"method": "The volume that VASP's r²SCAN+rVV10 gave after the learned potential's quench.", "known_error": "It was 4% from the measured density (root mean square) in 45 oxide glasses and dense films.", "g_per_cm3": 5.0}, "thermal_conductivity": {"method": "Calculated by the harmonic theory of Allen and Feldman, in r²SCAN+rVV10 without spin, by our plane-wave PAW DFT code. That relaxed the cell's atoms again at its volume, to 0.003 eV/Å, and found its force constants by perturbation theory, at 500 eV and Γ. They were interpolated to 4×4×4 wavevectors, with the long-ranged forces of the Born charges. A mode's diffusivity sums its couplings to the others by the heat flux, and we gave that sum's delta function a Gaussian's standard deviation of 1.2 meV, which is four spacings of the lower half of the modes. The modes have Bose–Einstein statistics, and the structure is frozen at every temperature. Anharmonicity, the long free paths of sound waves, any electrons' heat and a film's interfaces are left out.", "known_error": "It usually reads low, and it failed its check on films. For about 55 bulk oxide glasses at room temperature, it gave a median 0.8 of the measured value, and 0.65 to 1.1 for eight in ten. About a quarter of those were measured as diffusivities, which we multiplied by our own heat capacities. For 19 oxide and nitride films the median was 0.8 too, but that range was 0.5 to 1.6, and it predicted the changes between one laboratory's films no better than assuming none. In–Zn and In–Ga–Zn oxides read 0.45 to 0.75, and no oxide of Hf or Zr could be checked. Other temperatures are nearly unchecked, and the cold values can be much lower still, as Si₃N₄'s was at 100 K.", "at_300_k_w_per_m_k": 1.11, "along_x_y_and_z_at_300_k_w_per_m_k": [1.15, 1.09, 1.1], "by_temperature_w_per_m_k": {"100 K": 0.523, "150 K": 0.758, "200 K": 0.923, "250 K": 1.04, "300 K": 1.11, "400 K": 1.21, "500 K": 1.26, "600 K": 1.29}}, "dielectric_response": {"method": "Perturbation theory in r²SCAN+rVV10 by our DFT code, on a shifted 2×2×2 mesh, with the ions' part from the harmonic modes at Γ. One soft mode can dominate that part in a cell.", "known_error": "These weren't themselves checked against measurements. In 356 oxide cells both constants were a median 2% above those of a method in VASP, whose static constant erred by about 25% against measured oxides. That one was 1.6 to 1.8 times too high for five of nine films with much La or Zr, and only 0.4 to 0.6 of the four highest measured constants, those of Nb₂O₅, SrTa₂O₆, LaLuO₃ and a bismuth borate.", "electronic_dielectric_constant": 4.3, "static_dielectric_constant": 21.8, "mean_born_charges_e": {"Mg": 2.2, "O": -2.46, "Zr": 5.03}}, "notes_on_the_results": {"remarks": ["1 of the 6 melts showed Bragg peaks at first, and ended amorphous only when cooled again, faster."]}, "run_times": ["r²SCAN+rVV10 relaxation, perturbation theory with a field and Allen–Feldman sums in our DFT code (102 atoms): 485 s on 16 vCPUs (AMD EPYC)."]}